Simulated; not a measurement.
{"formula": "Mn3Fe", "space_group": "P4/mmm", "property": "magnetic moments under pressure", "method": {"name": "r²SCAN, from cells of slightly less and more volume with the shape and atoms relaxed, at 0 K", "program": "dft", "known_error": "In our tests of r²SCAN on three strongly magnetic metals, the net moment's fall with pressure was within 12% of the measured one in two of them, but three times too small in YFe₂, and in 29 crystals whose d ln m/d ln V was 1 or more, another meta-GGA found no magnetic order in half, and typically differed by a factor of two in the rest."}, "notes": ["r²SCAN can give V, Cr or Mn moments that are too large, or that the real metal lacks, and may then make it far too soft. In one test, on ten metals in which a third or more of the atoms were of those elements and had at least 1 μB, three bulk moduli were 24 to 43% below the measured ones, and the rest within 18%.", "The remaining notes are on the crystal's structure and ground state.", "r²SCAN puts the magnetic metals Cr, Fe and Co too low in energy beside many of their compounds, so one that has been made can seem unstable, most of all where that element is among its competing phases.", "r²SCAN can give a metal moments that are too large, or that the real one lacks, and can choose the wrong order.", "r²SCAN's large moments on Mn made several metals' volumes over 5% too large in our tests."], "values": {"log_moment_slope_with_log_volume": 0.68, "hydrostatic_bulk_modulus_GPa": 89.9}, "structure": {"cell": {"a": 2.74, "c": 7.288}, "sites": [["Mn", "1a", 0, 0, 0], ["Mn", "2h", 0.5, 0.5, 0.2555], ["Fe", "1b", 0, 0, 0.5]], "relaxed_in": "r²SCAN", "starting_structure": "a calculated one from the Alexandria database"}, "ground_state": {"method": "r²SCAN", "program": "dft", "energy_above_hull_meV_per_atom": 49, "magnetic_order": "ferrimagnetic"}, "notes_on_the_results": {"notes": ["With 2% less and more volume (steps of 0.02 in ln V), and the shape and atoms relaxed, in the same magnetic order, the pressure changes by +1.87 and −1.72 GPa, which is a bulk modulus of 89.9 GPa. Each 1% of volume changes a by 0.28% and c by 0.43%.", "The integral of the spin density's size, which is 3.58 μB per atom, changes by −1.37% when squeezed and by +1.33% when stretched, so d ln m/d ln V is 0.68. The net moment changes by −0.044 and +0.049 μB per formula unit."]}, "run_times": {"this_property": ["r²SCAN relaxation in a fixed cell, 7 runs (4 atoms, 3,888 k-points, spin-polarised): from 9 s to 32 s (both of those: 3 steps) on 16 vCPUs, summing to 2.1 min."]}}